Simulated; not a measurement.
{"series": "The resistance of the (213) twin boundary in C11b conductors", "what_changes": "the conductor, and with it any crystal structure and the boundary's lowest form, such as which element lies on its plane", "about": "These values are gathered from the members' own records, and the series may have further members that aren't given here. A pair of members is compared in the methods that have both. The methods disagree on it if two put it in opposite orders, each by more than any stated margin, and it's otherwise too close to tell if one is within that margin. Signs are counted likewise. A percentage is null where the mean size is within the margin. Agreement between methods doesn't show that they're right.", "quantities": [{"quantity": "the specific resistance at 300 K, in fΩ m²", "methods_and_checks": [{"for": ["MoSi2 (C11b)"], "about": "Landauer transmission from plane-wave DFT, in r²SCAN, PBEsol and LAK (the meta-GGA of Lebeda, Aschebrock and Kümmel), across one flat, ordered boundary that r²SCAN relaxed from potentials' proposals. The resistance leaves out the perfect crystals' ballistic one. We found no usable measurement of the resistance of a boundary or fault in such a compound. On elemental metals' clean boundaries this method missed its lab check, as in earlier studies, since real polycrystals resisted up to several times as much."}, {"for": ["WSi2 (C11b)"], "about": "Landauer transmission from plane-wave DFT, in r²SCAN, PBEsol, LAK (the meta-GGA of Lebeda, Aschebrock and Kümmel) and PBEsol+SOC (with spin–orbit coupling), across one flat, ordered boundary that r²SCAN relaxed from potentials' proposals. The resistance leaves out the perfect crystals' ballistic one. We found no usable measurement of the resistance of a boundary or fault in such a compound. On elemental metals' clean boundaries this method missed its lab check, as in earlier studies, since real polycrystals resisted up to several times as much."}], "members": [{"member": "MoSi2 (C11b)", "note": "In r²SCAN, PBEsol and LAK: a crystal has few channels. ", "r²SCAN": 20.3, "PBEsol": 19.2, "LAK": 22.3}, {"member": "WSi2 (C11b)", "note": "In r²SCAN, PBEsol, LAK and PBEsol+SOC: a crystal has few channels. ", "r²SCAN": 16.8, "PBEsol": 15.8, "LAK": 17.0, "PBEsol+SOC": 16.6}], "agreement": {"margin": 0.02, "all methods": {"on_each_member's_sign": {"agree": 2, "disagree": 0}, "on_each_pair's_order": {"agree": 1, "disagree": 0}}, "PBEsol against r²SCAN": {"on_each_member's_sign": {"agree": 2, "disagree": 0}, "on_each_pair's_order": {"agree": 1, "disagree": 0}, "mean_difference": -1.05, "mean_absolute_difference_as_percent_of_the_mean_size": 5.7, "mean_absolute_difference_in_changes_between_members_as_percent_of_their_mean_size": 2.9}, "LAK against r²SCAN": {"on_each_member's_sign": {"agree": 2, "disagree": 0}, "on_each_pair's_order": {"agree": 1, "disagree": 0}, "mean_difference": 1.1, "mean_absolute_difference_as_percent_of_the_mean_size": 5.9, "mean_absolute_difference_in_changes_between_members_as_percent_of_their_mean_size": 51.4}}}]}